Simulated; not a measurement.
{"formula": "CsCl", "space_group": "Pm-3m", "property": "sound speeds, the Debye temperature, and rough estimates of the thermal conductivity", "method": {"name": "Christoffel's equation for sound, starting from the crystal as relaxed in vdW-DF2", "program": "VASP 6.6.1", "run_in": "vdW-DF2", "by_quantity": ["Debye temperature, longitudinal speed of sound, transverse speed of sound: vdW-DF2, from the elastic constants"], "in_general": "The elastic constants, from strained cells in the ground state's own method, give the speeds and the Debye temperature. Cahill's model gives the conductivity of a glass, and Slack's formula a rough one for the crystal, with no scattering calculated and the anharmonicity guessed from Poisson's ratio. In our test on 51 measured crystals, with r²SCAN's elastic constants, Slack's was typically off by a factor of 2.6, either way. The ground state's own program gives the stresses. Our own scripts fit the elastic constants to them, and apply the published formulas."}, "structure": {"cell": {"a": 4.214}, "sites": [["Cs", "1a", 0, 0, 0], ["Cl", "1b", 0.5, 0.5, 0.5]], "relaxed_in": "vdW-DF2", "starting_structure": "a measured one from the Crystallography Open Database"}, "values": {"longitudinal_sound_speed_of_a_polycrystal_in_km/s": 2.91, "shear_sound_speed_of_a_polycrystal_in_km/s": 1.62, "Debye_mean_of_the_sound_speeds_in_km/s": 1.8, "highest_sound_speed_in_any_direction_in_km/s": 3.1, "lowest_sound_speed_in_any_direction_in_km/s": 1.47, "acoustic_impedance_of_a_polycrystal_in_MRayl": 10.9, "Debye_temperature_from_the_elastic_constants_in_K": 160, "least_lattice_thermal_conductivity_at_300_K_by_Cahill's_model_in_W/(m_K)": 0.3, "lattice_thermal_conductivity_at_300_K_by_Slack's_formula_in_W/(m_K)": 2.9}, "notes_on_the_results": {"notes": ["Sound, from the elastic constants by VASP's vdW-DF2: in a polycrystal 2.91 km/s lengthwise and 1.62 in shear, from a bulk modulus of 18.4 GPa, a shear modulus of 9.8 GPa and a density of 3.74 g/cm³. Its acoustic impedance is 10.9 MRayl.", "The three waves' speeds in km/s are 3.10, 1.47 and 1.47 along a. Over all directions they range from 1.47 to 3.10.", "Debye temperature: 160 K, from a mean speed of 1.80 km/s, which is over the single crystal's directions and weights the slowest waves most.", "Cahill's model gives 0.30 W/(m K) at 300 K for the conductivity that its lattice would have as a glass, which is roughly the least that it could have.", "Slack's formula gives 2.9 W/(m K) at 300 K, for 2 atoms in the primitive cell and a Grüneisen parameter of 1.62, which is only guessed from Poisson's ratio, 0.27. No scattering of phonons was calculated."]}, "run_times": {"this_calculation": ["The learned potential PET-OMat, finite-difference Hessian to precondition DFT's relaxation, 2 runs (2 atoms): 1 s each on 4 vCPUs (AMD EPYC).", "VASP, vdW-DF2 relaxation in a fixed cell for the elastic constants, 2 runs (2 atoms, 256 k-points, 1 step): 13 to 18 s each on 16 vCPUs (AMD EPYC).", "Together these used 8.4 vCPU-minutes."]}}